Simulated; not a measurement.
{"step": "SiCl3* → SiCl2* + Cl*", "face": "TaSi₂(10-12)", "about": "Part of a network of reactions for the thermal atomic layer deposition of TaSi2 on itself. The slab was cut from the crystal at rev-vdW-DF2's lattice (a = 4.800, c = 6.586 Å), and is 7.6 Å thick, with its lowest 52% of atoms held and Si outermost. In rev-vdW-DF2 it had the lowest surface energy of 24 endings of 6 low-index faces that aren't polar, each in its smallest cell, at chemical potentials midway between those of the film's equilibria with its two neighbouring solids. In rev-vdW-DF2's tests of this slab with Cl, CO and an adatom, a finer k-mesh than the energies' moved an energy of adsorption by up to 0.009 eV (0.6%), a wider cell (where the site was the same) by 0.01 eV (0.7%), and more held layers by 0.06 eV (3.8%), where the percentages are of those energies' mean size.", "method": "Plane-wave PAW DFT in our DFT code. rev-vdW-DF2 made the structures and vibrations, from starts that learned potentials proposed, and r²SCAN+rVV10, optB88-vdW and RPBE are single points on those structures. optB88-vdW is close kin to rev-vdW-DF2, so their agreement shows little, and RPBE has no dispersion, so it binds large fragments too weakly. A star marks what is adsorbed. Each fragment is alone in its cell on a clean face, where a film that grows is crowded and rough. Energies are electronic, with no zero-point energy unless they say so. The slab is Ta27Si60, with its lowest 45 atoms held, in a cell of 1.53 nm² by 25 Å, with a dipole correction. Its k-mesh is 2×2 shifted for structures and 3×3 shifted for energies, which are extrapolated from a Gaussian smearing of 0.2 eV. Each energy had a search for lower electronic states. rev-vdW-DF2's also tested for a magnet, and the other methods have spin only where it found one. Wavenumbers are with the slab held still, so by the reduced mass the stretch of a bond to one of its atoms is too low, by up to about half where that atom is much the lighter. Reactants and products are each at their lowest found, and apart, from runs that aren't among those timed here. Atoms count as bonded within 1.22 times the sum of their covalent radii plus 0.1 Å, and hollows of different stacking aren't told apart.", "search": "The learned potential PET-MAD began 18 scans and 40 guesses with the bonds half made, and refined the lowest, which it also tried at 24 other places. Another learned potential climbed from 32 copies of the lowest tops. DFT tried 4 of the lowest paths, and a lower one may exist. Moves between sites and conformers are taken to be faster than the step. One calculator jumped between all these structures, which is the likely cause of any warning on its trajectory's energy.", "known_errors": ["Against 15 barriers of small molecules on Ru, Rh, Ir and NiAl, derived from measurements (three are those of functionals that match molecular beams, one of them RPBE), the mean absolute error was 0.41 eV (46% of the mean size) in rev-vdW-DF2, 0.50 (55%) in r²SCAN+rVV10, 0.35 (39%) in optB88-vdW and 0.16 (18%) in RPBE. On average rev-vdW-DF2 put the 7 from the gas 0.56 eV (77%) too low, the 5 splittings on the surface 0.29 eV (31%) too low and the 3 recombinations 0.28 eV (22%) too high. In rev-vdW-DF2, 29 differences between them of over 0.2 eV (0.87 on average) were 58% off, and 86% had the right sign. So rev-vdW-DF2 missed our pass mark (0.2 eV and 25%, with differences under 50% off and 85% right in sign). RPBE met it. Trends between faces are barely tested. No measured case had a halogen, a precursor or a large ligand, or was on Mo or a silicide.", "A random 162 steps were searched again on PET-MAD alone, about three times as hard and from another seed. In rev-vdW-DF2 its top was over 0.1 eV lower (about 14% of a typical barrier) in 24, and that much higher in 11. Only 10 of the lower ones were converged saddles that lead to the products, and those were at most 0.5 eV lower.", "As a test of the program alone, VASP made r²SCAN+rVV10 single points on the same structures for 1099 steps of smaller fragments without spin. Its barriers differed from our DFT code's by a mean 0.004 eV (0.6% of their mean size), and by at most 0.03."], "outcome": "The top is a saddle that was converged on DFT's forces, with a negative curvature along its mode. DFT relaxations from its two sides gave the structures before and after it. Those could stop at 0.05 eV/Å, so either may be a shelf and no true minimum.", "top_above_the_reactants_eV": {"rev-vdW-DF2": 0.21, "r²SCAN+rVV10": 0.3, "optB88-vdW": 0.28, "RPBE": 0.4, "range": "0.19 eV, 64% of their mean size (0.09 eV without RPBE)"}, "reaction_energy_eV": {"rev-vdW-DF2": -0.25, "r²SCAN+rVV10": -0.32, "optB88-vdW": -0.2, "RPBE": -0.17, "range": "0.15 eV, 64% of their mean size (0.12 eV without RPBE)", "signs": "agree"}, "rates": {"about": "By transition-state theory, at kT/h over the highest in free energy of the top and the two sides, with no tunnelling, diffusion or count of equivalent paths. Where two fragments meet, a constant is per site, and is to be multiplied by both coverages. The adsorbate's atoms vibrate harmonically on a rigid slab, with imaginary modes and those under 50 cm⁻¹ raised to that, which understates the entropy of what is loosely bound.", "°C": [200, 300, 400], "forward": {"rev-vdW-DF2_zero_point_change_to_the_top_eV": -0.02, "rev-vdW-DF2_prefactor_over_the_top_at_300_°C_per_s": "2.9e+12", "log10_rate_constant_per_s": {"rev-vdW-DF2": [10.4, 10.8, 11.1], "r²SCAN+rVV10": [9.5, 10.0, 10.4], "optB88-vdW": [9.7, 10.2, 10.5], "RPBE": [8.4, 9.1, 9.7], "range": [2.0, 1.7, 1.4], "range_without_RPBE": [0.9, 0.8, 0.7]}}, "backward": {"rev-vdW-DF2_zero_point_change_to_the_top_eV": -0.01, "rev-vdW-DF2_prefactor_over_the_top_at_300_°C_per_s": "2.7e+12", "log10_rate_constant_per_s": {"rev-vdW-DF2": [7.7, 8.5, 9.1], "r²SCAN+rVV10": [6.0, 7.1, 7.9], "optB88-vdW": [7.5, 8.4, 9.0], "RPBE": [6.5, 7.6, 8.3], "range": [1.7, 1.4, 1.2], "range_without_RPBE": [1.7, 1.4, 1.2]}}}, "in_rev-vdW-DF2": {"apart": {"SiCl3*": "Si to 1 Ta", "Cl*": "Cl to 1 Si and 1 Ta", "SiCl2*": "Si to 1 Si and 1 Ta"}, "along_the_path": {"before": {"eV_against_the_top_on_the_structures_mesh": -0.04, "parting_Cl1–Si2_Å": 2.28, "bonded": "Cl to 1 Ta; Si to 1 Si and 1 Ta"}, "top": {"eV_against_the_top_on_the_structures_mesh": 0.0, "parting_Cl1–Si2_Å": 2.48, "bonded": "Cl to 1 Si and 1 Ta; Si to 1 Ta"}, "after": {"eV_against_the_top_on_the_structures_mesh": -0.5, "parting_Cl1–Si2_Å": 4.12, "bonded": "Cl to 1 Si and 1 Ta; Si to 1 Si and 1 Ta"}}, "at_the_top": {"bonds_to_the_slab_Å": {"Cl1–Si(s)": [2.62], "Cl1–Ta(s)": [2.66], "Si2–Ta(s)": [2.58]}, "own_bonds_Å": {"Cl1–Si2": 2.48, "Si2–Cl3": 2.1, "Si2–Cl4": 2.11}, "bader_charge_e": -0.67, "bader_charges_e": {"Cl1": -0.61, "Si2": 1.38, "Cl3": -0.72, "Cl4": -0.72}, "work_function_eV": {"clean": 4.94, "with_it": 5.08}, "d_band_centre_of_the_bonded_atoms_when_clean_eV": 0.62, "largest_move_of_a_slab_atom_Å": 0.22, "wavenumbers_cm-1": "77i 42 49 82 116 127 141 164 212 241 465 479", "structure_Å": "Cl1 0.00 0.00 1.67; Si2 -0.42 2.44 1.41; Cl3 -2.12 2.62 2.63; Cl4 1.06 2.93 2.82; Ta(s) 1.14 -0.15 -0.73; Si(s) -1.22 -1.42 -0.17; Ta(s) -0.25 2.75 -1.14"}}, "run_times": ["a search for a fragment's poses with the learned potential PET-MAD (91 atoms): 515 s on 16 vCPUs (AMD EPYC).", "a search for a step's saddles with the learned potential PET-MAD (91 atoms): 659 s on 16 vCPUs (AMD EPYC).", "rev-vdW-DF2 search for a saddle and its ends in our DFT code, with the learned potential PET-MAD choosing the steps, 2 runs (91 atoms): 592 to 879 s each on 16 vCPUs (AMD EPYC).", "rev-vdW-DF2 relaxation of a slab in our DFT code (87 atoms): 36 s on 16 vCPUs (AMD EPYC).", "rev-vdW-DF2 single point on a slab in our DFT code, with a search for lower electronic states, 3 runs (87 to 91 atoms): 24 to 387 s each on 16 vCPUs (AMD EPYC).", "r²SCAN+rVV10 single point on a slab in our DFT code, with a search for lower electronic states, 2 runs (87 to 91 atoms): 135 to 196 s each on 16 vCPUs (AMD EPYC).", "optB88-vdW single point on a slab in our DFT code, with a search for lower electronic states, 2 runs (87 to 91 atoms): 43 to 95 s each on 16 vCPUs (AMD EPYC).", "RPBE single point on a slab in our DFT code, with a search for lower electronic states, 2 runs (87 to 91 atoms): 48 to 67 s each on 16 vCPUs (AMD EPYC).", "searches for saddles and their ends with a learned potential, and not DFT (91 atoms): 13 s on one shared H100.", "rev-vdW-DF2 force constants of an adsorbate by finite differences in our DFT code (91 atoms): 722 s on 16 vCPUs (AMD EPYC)."]}